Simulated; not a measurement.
{"formula": "Li4SnRuO6", "space_group": "C2", "property": "magnetic ordering temperature, exchange couplings and magnons", "method": {"name": "r²SCAN linear response, with a classical Monte Carlo", "program": "The DFT code and UppASD 6.0.2"}, "notes": ["These values belong to the calculated collinear order, which may well not be the real one, and another order would have others.", "The spins are turned slightly, with all the electrons free to relax, and the energy is mapped on E = −Σ J e·e over pairs of unit vectors, so a positive J favours parallel spins.", "The model leaves out anisotropy, which can hold a collinear order against a small gain.", "The Curie–Weiss temperature is much rougher than an ordering temperature, and can have the wrong sign where couplings compete.", "A coupling's neighbours are the number of such pairs that an atom of its first site has, on average.", "With the same couplings, quantum spins S would have mean-field and Curie–Weiss temperatures (S + 1)/S times as large as these classical ones.", "An element's sites are numbered as they come in the structure.", "The values leave out spin–orbit coupling.", "The remaining notes are on the crystal's structure and ground state.", "The magnetic orders were compared without spin–orbit coupling, which is strong on Ru, and can change which is lowest.", "r²SCAN can choose the wrong magnetic order, or give one to a crystal that really has none."], "caution": "Some of these results are doubtful; see the notes after them.", "values": {"curie_temperature_K": null, "mean_field_temperature_K": null, "curie_weiss_temperature_K": 45, "model_keeps_the_order": false, "magnon_bandwidth_meV": null, "mean_spins_with_what_they_induce_μB": {"Ru": 2.0}, "chief_couplings": [{"pair": "Ru–Ru", "distance_Å": 5.15, "neighbours": 2, "J_meV": 0.29}, {"pair": "Ru–Ru", "distance_Å": 5.22, "neighbours": 2, "J_meV": 4.08}, {"pair": "Ru–Ru", "distance_Å": 5.22, "neighbours": 2, "J_meV": -2.45}, {"pair": "Ru–Ru", "distance_Å": 5.24, "neighbours": 2, "J_meV": 4.98}, {"pair": "Ru–Ru", "distance_Å": 5.98, "neighbours": 2, "J_meV": -0.63}, {"pair": "Ru–Ru", "distance_Å": 6.68, "neighbours": 2, "J_meV": -0.22}, {"pair": "Ru–Ru", "distance_Å": 6.68, "neighbours": 2, "J_meV": -0.07}]}, "structure": {"cell": {"a": 5.244, "b": 9.032, "c": 5.148, "beta": 109.78}, "sites": [["Li", "2a", 0, 0, 0], ["Li", "2a", 0, 0.3172, 0], ["Li", "2a", 0, 0.687, 0], ["Li", "2b", 0, 0.167, 0.5], ["Sn", "2b", 0, 0.4985, 0.5], ["Ru", "2b", 0, 0.8337, 0.5], ["O", "4c", 0.2275, 0.6692, 0.7364], ["O", "4c", 0.2445, 0.8383, 0.2653], ["O", "4c", 0.2441, 0.9862, 0.7314]], "relaxed_in": "r²SCAN", "starting_structure": "a calculated one from the Open Quantum Materials Database"}, "ground_state": {"method": "r²SCAN", "program": "dft", "energy_above_hull_meV_per_atom": 20, "magnetic_order": "ferromagnetic", "kind_of_order_is_decided_in_this_method": false}, "notes_on_the_results": {"notes": ["In this calculation it is an insulator, with a gap of 0.54 eV. That is judged on a k-mesh, between whose points so narrow a gap may close. The moments on O1 (0.13 μB) and O3 (0.15 μB) count as induced, and not as spins. Induced moments are by Hirshfeld's partitioning.", "All of one atom's couplings add up to: Ru +11.7 meV. The model fades them out between 7 and 14 Å, and each sum is of the faded ones, though the chief couplings are given whole. Pairs that the crystal's symmetry relates have different couplings in this order, which no Heisenberg model on a rigid lattice would give. One cause may be that the order strains the cell, so that the pairs' lengths differ from those listed by up to 0.03 Å. The couplings are therefore averaged, and then add up to: Ru +11.7 meV.", "Cooled in UppASD, the model ends in another collinear order, 1.4 meV per spin below this order. That gain is 18.9% of the cooled state's energy. In that state the Ru–Ru pairs at 5.15 Å that are parallel in this order have a mean cosine of −1.00, and the Ru–Ru pairs at 5.98 Å that are parallel in this order have a mean cosine of −1.00. That is for the averaged couplings. With those that were calculated, a small turn lowers this order's energy markedly, so a canted state or another order may lie lower.", "In a classical Monte Carlo (UppASD) the cooled state orders at 34 K, against 56 K in mean field. Since that state isn't the collinear order that was calculated, neither of its temperatures is given as a value. Couplings from small turns may not hold so far from the calculated order, so they suggest only that turning some spins would lower it.", "The response is on a k-mesh of 140 points, with a smearing of 0.05 eV.", "The remaining notes are on the crystal's structure and ground state.", "The magnetic order is undecided, since an order that lay near or below parallel spins in rougher runs has no final run on this structure.", "A distortion to a lower symmetry strains the crystal by up to 0.8% and shifts atoms by up to 0.05 Å, which is averaged out in the structure that is given.", "Without a U, the gap in r²SCAN of a compound with moments on an open d shell can be several times too narrow."]}, "run_times": {"this_property": ["r²SCAN single point (24 atoms, 80 k-points, spin-polarised, light settings): 18 s on 16 vCPUs (Intel Xeon).", "r²SCAN single point with exchange couplings (24 atoms, 140 k-points, spin-polarised): 5.2 min on 16 vCPUs (Intel Xeon).", "UppASD, classical Heisenberg Monte Carlo temperature scan with the model's ground state (2 spins and 104 couplings per cell, supercells of some thousands of spins): 1.9 min on 2 vCPUs (AMD EPYC).", "Together these used 92 vCPU-minutes."]}}